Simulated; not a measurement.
{"formula": "Ba3In2O6", "space_group": "I4/mmm", "property": "point defect", "of": {"defect": "interstitial Ba"}, "method": {"name": "r²SCAN supercell at one k-point, searched from several starting structures in PBEsol, relaxed in VASP, given its energies by single points in our DFT code, corrected for its size, and set against HSE06's band edges", "program": "VASP 6.6.1 for the supercells' structures, with our DFT code for their energies, our DFT code for the band edges and the permittivity, and pydefect 0.10.1 for the correction", "known_error": "This sort of defect wasn't checked systematically, but donors' levels deeper than 0.1 eV were 0.4 eV from measured ones on average, and anion vacancies' 0.6 eV; formation energies were 0.5 eV off for Schottky and Frenkel pairs, nearly all in halides, and a like calculation of neutral oxygen vacancies was 0.8 eV off. All those tests but the oxygen vacancies' had VASP's energies for the supercells, and not our DFT code's. The cells weren't relaxed again in our DFT code, which would usually change the energies only slightly."}, "notes": ["Charges from +2 to 0 were calculated, in a supercell of 99 atoms whose images lie 12.6 Å apart. There, at one mean-value k-point, away from Γ, VASP relaxed six defect structures with PBEsol, and then, with r²SCAN, the best at each charge that the defect held. A relaxation stops, often at its first step in the second functional, once it is predicted to gain under 4 meV more in the first or 8 meV in the second, and that gain is counted. One that runs out of steps may have up to 50 meV left. The size correction (after Kumagai and Oba) uses a static permittivity of 17 to 25 by axis.", "Only its likeliest places were calculated, so a lower one may have been missed. Only the nearest neighbours are listed, so longer bonds may be left out.", "The remaining notes are on the crystal's structure and ground state.", "The gap of an oxide of Zn, Cd, In or tetravalent Sn in r²SCAN is often half the real one."], "caution": "Some of these results are doubtful; see the notes after them.", "values": {"host_band_gap_eV": 2.1, "stable_charges": [2, 1, 0], "further_charges_may_be_stable": true, "transition_levels": [{"charges": "+2/+1", "above_valence_band_eV": 2.05, "below_conduction_band_eV": 0.04, "kind": "shallow donor"}, {"charges": "+1/0", "above_valence_band_eV": 2.09, "below_conduction_band_eV": 0.01, "kind": "shallow donor"}], "formation_energy_with_fermi_level_at_valence_band_top_eV": {"+2": -1.16, "+1": 0.9, "0": 2.98}, "formation_energy_with_fermi_level_in_mid_gap_eV": 0.94, "growth_for_these_energies": {"favours_the_defect": "most", "chemical_potentials_from_elements_at_0_K_eV": {"Ba": -2.24}, "in_equilibrium_with": ["solid BaO from the Materials Project", "solid BaIn₄ from the Materials Project"]}, "opposite_growth": {"chemical_potentials_from_elements_at_0_K_eV": {"Ba": -4.58}, "in_equilibrium_with": ["O₂ gas at 1000 K and 1 bar", "solid BaIn₂O₄ from OQMD"], "adds_to_formation_energy_eV": 2.34}}, "structure": {"cell": {"a": 4.203, "c": 21.653}, "sites": [["Ba", "2a", 0, 0, 0], ["Ba", "4e", 0, 0, 0.1831], ["In", "4e", 0, 0, 0.3977], ["O", "4e", 0, 0, 0.3016], ["O", "8g", 0, 0.5, 0.084]], "relaxed_in": "r²SCAN", "starting_structure": "a measured one from the Crystallography Open Database"}, "ground_state": {"method": "r²SCAN", "program": "our DFT code", "energy_above_hull_meV_per_atom": 0, "magnetic_order": "none"}, "notes_on_the_results": {"notes": ["Aligned by the mean electrostatic potential, HSE06's valence-band top lies 0.57 eV below r²SCAN's, and its conduction-band bottom 0.19 eV above r²SCAN's, whose gap is 1.33 eV with the supercell's settings. Unless it is said below, a deep level stays put while those edges move, so its depth changes by that edge's shift.", "The formation energies and levels are from single points in our DFT code with r²SCAN, at the same k-point, on the structures that VASP relaxed: the perfect cell's and the defect's at a charge of +2. The elements' energies are our DFT code's too, as the chemical potentials are. The structures, the spins, the orbitals that decide which states count and the band masses are VASP's. So are r²SCAN's own gap and band edges above.", "The level (+2/+1) is shallow: no deeper state of its electron was found by a search that began in PBEsol, and a hydrogen-like model with a calculated band mass of 0.37 free-electron masses binds it by roughly 0.042 eV. The level (+1/0) is shallow: no deeper state of its electron was found by a search that began in PBEsol, and a hydrogen-like model with a calculated band mass of 0.37 free-electron masses binds it by roughly 0.01 eV.", "At a charge of +2, it has 6 O at 2.59 to 2.94 Å and 4 Ba at 3.10 Å.", "From its element at 0 K, whatever else that would form, it costs 2.24 eV less.", "No run was made at a negative charge, since the search stops where PBEsol shows no level of the defect's own for more electrons, so such a state isn't ruled out.", "O₂ is taken as no richer than at 1000 K and 1 bar, and all else is at 0 K. With the Fermi level less than 0.58 eV above the valence-band top its energy is below zero, so it would form until it had pushed the Fermi level back."]}, "run_times": {"this_property": ["Our DFT code, r²SCAN single point, 3 runs: from 6 s (11 atoms, 64 k-points) to 52 s (100 atoms, 1 k-point, charged cell) on 4 vCPUs, summing to 89 s.", "Our DFT code, HSE06 single point with band energies (11 atoms, 147 k-points, bands at 2 k-points): 84 s on 16 vCPUs (AMD EPYC).", "Our DFT code, r²SCAN single point with band energies (11 atoms, 147 k-points, bands at 4 k-points): 22 s on 4 vCPUs (Intel Xeon).", "Our DFT code, r²SCAN DFPT Γ-point phonons, permittivity and Born charges with their ground state (11 atoms, 100 k-points, further k-points of its own for the field's response): 35 s on 16 vCPUs (AMD EPYC).", "pydefect, finite-size charge corrections, 5 runs: 2 to 3 s each on 4 vCPUs, summing to 12 s.", "Its runs, timed or not, include those on the perfect crystal, and any on an element, but not those behind its hull of competing phases."]}}